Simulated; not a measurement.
{"formula": "Na2CaHgF6", "space_group": "R3", "property": "spin–orbit splittings at the band edges", "method": {"name": "r²SCAN with spin–orbit coupling", "program": "dft", "known_error": "In our tests on 11 semiconductors with no atom heavier than tellurium, r²SCAN's split-off energies were typically 5% under the measured ones (in Carrier and Wei, arXiv:cond-mat/0403409), while its gaps are usually too narrow, and its spin splittings have had only one test against measurement (Sakano et al., arXiv:1205.3005)."}, "notes": ["The bands, and so the gap, were made self-consistent with spin–orbit coupling, with no atom moved.", "Coordinates of k are in the reciprocal axes of the conventional cell.", "The remaining notes are on the crystal's structure and ground state.", "The gap of a halide in r²SCAN is typically 25 to 35% too narrow, by our tests.", "With spin–orbit coupling a gap in r²SCAN is usually too narrow, so it needn't be nearer the real one than the gap without."], "structure": {"cell": {"a": 5.801, "c": 15.085}, "sites": [["Na", "3a", 0, 0, 0], ["Na", "3a", 0, 0, 0.4969], ["Ca", "3a", 0, 0, 0.7095], ["Hg", "3a", 0, 0, 0.2124], ["F", "9b", 0.0376, 0.672, 0.7715], ["F", "9b", 0.0422, 0.3771, 0.2732]], "relaxed_in": "r²SCAN", "starting_structure": "a calculated one from the Alexandria database"}, "values": {"r²SCAN_gap_without_the_coupling_eV": 3.74, "r²SCAN_gap_with_the_coupling_eV": 3.61, "valence_top_at": "near k = (0, 0, 0.88)", "conduction_bottom_at": "Γ", "valence_spin_splitting_meV": 47, "conduction_spin_splitting_meV": 0, "conduction_spin_splitting_coefficient_α_eV_Å": "under 0.05"}, "ground_state": {"method": "r²SCAN", "program": "dft", "energy_above_hull_meV_per_atom": 38, "magnetic_order": "none"}, "notes_on_the_results": {"notes": ["Without the coupling, neither edge is a threefold level that lies clear of the other bands, so no split-off energy is given.", "Spins at the valence edge: the band's two branches lie 47 meV apart, with their spins along [0 0 1]. The edge is a valley away from the k-points at which time reversal makes them meet, so it has no linear coefficient. Of such points the band comes nearest to the edge at the zone-boundary point k = (0, 0, 1.5), 49 meV lower, near which its branches part by 2αk, with α of 0.36 eV Å along [0 0 1] and next to nothing across it.", "Spins at the conduction edge: the band's two branches lie within 1 meV of each other. Near Γ they have no splitting that is linear in k, or one with a coefficient under 0.05 eV Å. The fit gives about 0.016, which is too small to be resolved here."]}, "run_times": {"this_property": ["r²SCAN+SOC single point with band energies (10 atoms, 4×4×4 k-mesh, with a search for the band edges over many further k-points): 26 s on 16 vCPUs (Intel Xeon)."]}}